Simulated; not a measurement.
{"formula": "Cu2ZnAlS4", "space_group": "I-42m", "property": "magnetic moments under pressure", "method": {"name": "r²SCAN, from cells of slightly less and more volume with the shape and atoms relaxed, at 0 K", "program": "dft", "known_error": "In our tests of r²SCAN on three strongly magnetic metals, the net moment's fall with pressure was within 12% of the measured one in two of them, but three times too small in YFe₂, and in 29 crystals whose d ln m/d ln V was 1 or more, another meta-GGA found no magnetic order in half, and typically differed by a factor of two in the rest."}, "caution": "The crystal's structure or ground state is in some doubt; see the notes after the results.", "values": {"log_moment_slope_with_log_volume": 2.9, "hydrostatic_bulk_modulus_GPa": 84.0}, "structure": {"cell": {"a": 5.24, "c": 10.766}, "sites": [["Cu", "4d", 0, 0.5, 0.25], ["Zn", "2a", 0, 0, 0], ["Al", "2b", 0, 0, 0.5], ["S", "8i", 0.2449, 0.2449, 0.3741]], "relaxed_in": "r²SCAN", "starting_structure": "a calculated one from the Alexandria database"}, "ground_state": {"method": "r²SCAN", "program": "dft", "energy_above_hull_meV_per_atom": 17, "magnetic_order": "antiferromagnetic", "kind_of_order_is_decided_in_this_method": false}, "notes_on_the_results": {"notes": ["With 2% less and more volume (steps of 0.02 in ln V), and the shape and atoms relaxed, in the same magnetic order, the pressure changes by +1.75 and −1.61 GPa, which is a bulk modulus of 84.0 GPa. Each 1% of volume changes a by 0.35% and c by 0.31%.", "The integral of the spin density's size, which is 0.08 μB per atom, changes by −6.36% when squeezed and by +5.24% when stretched, so d ln m/d ln V is 2.90.", "The remaining notes are on the crystal's structure and ground state.", "The magnetic order is undecided, since the lowest states are too close to rank with confidence. Only some starts reach its moments, and DFT often gives such a metal moments that the real one lacks, so this one's may not be real."]}, "run_times": {"this_property": ["r²SCAN relaxation in a fixed cell, 5 runs (16 atoms, 294 k-points, spin-polarised): from 20 s (1 step) to 58 s (3 steps) on 16 vCPUs, summing to 2.6 min."]}}